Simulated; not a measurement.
{"step": "Ti(HCl)NCl2* → TiNCl2* + HCl*", "face": "TiN(100)", "about": "Part of a network of reactions for the thermal atomic layer deposition of TiN on itself. The slab was cut from the crystal at rev-vdW-DF2's lattice (a = 4.230 Å), and is 6.4 Å thick, with its lowest 50% of atoms held and N and Ti outermost. In rev-vdW-DF2 it had the lowest surface energy of 6 endings with the film's own formula, of 6 low-index faces that aren't polar, each in its smallest cell. In rev-vdW-DF2's tests of this slab with Cl, CO and an adatom, a finer k-mesh than the energies' moved an energy of adsorption by up to 0.03 eV (1.4%), a wider cell (where the site was the same) by 0.010 eV (0.5%), and more held layers by 0.12 eV (6.2%), where the percentages are of those energies' mean size. Its low work function can bring the program's warning of density in the vacuum, but 7.5 Å more vacuum moved the energies of NH₃, NH₂ and Br by under 0.001 eV (0.1% of their binding). Vibrations are taken on a rigid slab, so by the reduced mass the stretch of a bond to one of its N, other than H's, can be a quarter or more too low.", "method": "Plane-wave PAW DFT in our DFT code. rev-vdW-DF2 made the structures and vibrations, from starts that learned potentials proposed, and r²SCAN+rVV10, optB88-vdW and RPBE are single points on those structures. optB88-vdW is close kin to rev-vdW-DF2, so their agreement shows little, and RPBE has no dispersion, so it binds large fragments too weakly. A star marks what is adsorbed. Each fragment is alone in its cell on a clean face, where a film that grows is crowded and rough. Energies are electronic, with no zero-point energy unless they say so. The slab is Ti48N48, with its lowest 48 atoms held, in a cell of 1.07 nm² by 25 Å, with a dipole correction. Its k-mesh is 2×2 shifted for structures and 3×3 for energies, which are extrapolated from a Gaussian smearing of 0.2 eV. Each energy had a search for lower electronic states. rev-vdW-DF2's also tested for a magnet, and the other methods have spin only where it found one. Wavenumbers are with the slab held still, so by the reduced mass the stretch of a bond to one of its atoms is too low, by up to about half where that atom is much the lighter. Reactants and products are each at their lowest found, and apart, from runs that aren't among those timed here. Atoms count as bonded within 1.22 times the sum of their covalent radii plus 0.1 Å, and hollows of different stacking aren't told apart.", "search": "The learned potential PET-MAD began 18 scans and 40 guesses with the bonds half made, and refined the lowest, which it also tried at 24 other places. Another learned potential climbed from 32 copies of the lowest tops. DFT tried 1 of the lowest paths, and a lower one may exist. Moves between sites and conformers are taken to be faster than the step. One calculator jumped between all these structures, which is the likely cause of any warning on its trajectory's energy.", "known_errors": ["Against 15 barriers of small molecules on Ru, Rh, Ir and NiAl, derived from measurements (three are those of functionals that match molecular beams, one of them RPBE), the mean absolute error was 0.41 eV (46% of the mean size) in rev-vdW-DF2, 0.50 (55%) in r²SCAN+rVV10, 0.35 (39%) in optB88-vdW and 0.16 (18%) in RPBE. On average rev-vdW-DF2 put the 7 from the gas 0.56 eV (77%) too low, the 5 splittings on the surface 0.29 eV (31%) too low and the 3 recombinations 0.28 eV (22%) too high. In rev-vdW-DF2, 29 differences between them of over 0.2 eV (0.87 on average) were 58% off, and 86% had the right sign. So rev-vdW-DF2 missed our pass mark (0.2 eV and 25%, with differences under 50% off and 85% right in sign). RPBE met it. Trends between faces are barely tested. No measured case had a halogen, a precursor or a large ligand, or was on Mo or a silicide.", "In all 26 whole reactions that were checked against tabulated enthalpies (of metal halides, carbonyls and RuO₄), all four methods put the way from the gaseous precursor to the film too far uphill, by a mean 1.6 to 1.9 eV a molecule (47% to 57% of the mean size). Their spread doesn't show this error, and how it's shared among the steps is unknown.", "A random 162 steps were searched again on PET-MAD alone, about three times as hard and from another seed. In rev-vdW-DF2 its top was over 0.1 eV lower (about 14% of a typical barrier) in 24, and that much higher in 11. Only 10 of the lower ones were converged saddles that lead to the products, and those were at most 0.5 eV lower.", "As a test of the program alone, VASP made r²SCAN+rVV10 single points on the same structures for 1099 steps of smaller fragments without spin. Its barriers differed from our DFT code's by a mean 0.004 eV (0.6% of their mean size), and by at most 0.03."], "outcome": "The top is a saddle that was converged on DFT's forces, with a negative curvature along its mode. DFT relaxations from its two sides gave the structures before and after it. Those could stop at 0.05 eV/Å, so either may be a shelf and no true minimum. The Ti–Cl distance is already 3.03 Å in the minimum before this saddle, as such a bond is stretched in the reactant too.", "top_above_the_reactants_eV": {"rev-vdW-DF2": 0.07, "r²SCAN+rVV10": 0.09, "optB88-vdW": 0.05, "RPBE": -0.05, "range": "0.14 eV, of values near zero (0.04 eV without RPBE)"}, "rates": {"about": "By transition-state theory, at kT/h over the highest in free energy of the top and the two sides, with no tunnelling, diffusion or count of equivalent paths. Where two fragments meet, a constant is per site, and is to be multiplied by both coverages. The adsorbate's atoms vibrate harmonically on a rigid slab, with imaginary modes and those under 50 cm⁻¹ raised to that, which understates the entropy of what is loosely bound.", "°C": [200, 300, 400], "forward": {"rev-vdW-DF2_zero_point_change_to_the_top_eV": 0.0, "rev-vdW-DF2_prefactor_over_the_top_at_300_°C_per_s": "3.7e+12", "log10_rate_constant_per_s": {"rev-vdW-DF2": [11.8, 12.0, 12.1], "r²SCAN+rVV10": [11.5, 11.7, 11.9], "optB88-vdW": [11.9, 12.1, 12.2], "RPBE": [13.0, 13.0, 13.0], "range": [1.5, 1.3, 1.1], "range_without_RPBE": [0.4, 0.4, 0.3]}}}, "in_rev-vdW-DF2": {"apart": {"Ti(HCl)NCl2*": "Ti to 1 N and 4 Ti; Cl to 1 Ti (×3); N to 1 Ti", "TiNCl2*": "Ti to 1 N and 4 Ti; Cl to 1 Ti (×2); N to 1 Ti"}, "along_the_path": {"before": {"eV_against_the_top_on_the_structures_mesh": -0.06, "parting_Ti1–Cl2_Å": 3.03, "bonded": "Ti to 1 N and 4 Ti; Cl to 1 Ti (×3); N to 1 Ti"}, "top": {"eV_against_the_top_on_the_structures_mesh": 0.0, "parting_Ti1–Cl2_Å": 3.75, "bonded": "Ti to 1 N and 4 Ti; Cl to 1 Ti (×2); N to 1 Ti"}, "after": {"eV_against_the_top_on_the_structures_mesh": -0.14, "parting_Ti1–Cl2_Å": 4.79, "bonded": "Ti to 1 N and 4 Ti; Cl to 1 Ti (×3); N to 1 Ti"}}, "at_the_top": {"bonds_to_the_slab_Å": {"Ti1–N(s)": [1.99], "Ti1–Ti(s)": [2.75, 3.08, 3.09, 3.35], "Cl4–Ti(s)": [2.63], "Cl5–Ti(s)": [2.68], "N6–Ti(s)": [1.9]}, "own_bonds_Å": {"Cl2–H3": 1.33, "Ti1–Cl4": 2.35, "Ti1–Cl5": 2.4, "Ti1–N6": 1.71}, "bader_charge_e": -0.84, "bader_charges_e": {"Ti1": 1.7, "Cl2": -0.4, "H3": 0.34, "Cl4": -0.68, "Cl5": -0.67, "N6": -1.13}, "work_function_eV": {"clean": 3.17, "with_it": 4.16}, "d_band_centre_of_the_bonded_atoms_when_clean_eV": 0.79, "largest_move_of_a_slab_atom_Å": 0.3, "wavenumbers_cm-1": "42i 68 75 83 104 135 148 164 197 241 263 333 379 486 533 566 852 2285", "structure_Å": "Ti1 0.00 0.00 2.09; Cl2 3.66 -0.28 2.86; H3 2.71 -1.22 2.86; Cl4 0.10 2.30 2.58; Cl5 0.90 -2.17 2.61; N6 -1.68 -0.34 2.01; Ti(s) 2.46 0.49 -0.13; Ti(s) -1.89 -0.38 0.13; Ti(s) 0.74 -2.10 -0.06; Ti(s) -0.12 2.21 -0.04; N(s) 0.30 0.05 0.13"}}, "notes": ["HCl* has no energy, as it relaxed to Cl* + H*.", "In RPBE the top lies below the reactants or the products, so the barrier is only the rise to the higher of those."], "doubts": ["Some of these results are doubtful; see the notes after them."], "notes_on_the_results": {"doubts": ["Ti(HCl)NCl2* is 0.18 eV higher in rev-vdW-DF2 in the lowest pose found with no bond past the usual limit.", "No minimum was found for HCl on this face, so the barrier leaves out the products. With HCl as a gas they lie 0.49 eV above the reactants in rev-vdW-DF2, and 0.42 eV above this top, so freeing it takes at least that much more."]}, "run_times": ["a search for a fragment's poses with the learned potential PET-MAD (102 atoms): 1,024 s on 16 vCPUs (Intel Xeon).", "a search for a step's saddles with the learned potential PET-MAD (102 atoms): 1,586 s on 16 vCPUs (Intel Xeon).", "rev-vdW-DF2 search for a saddle and its ends in our DFT code, with the learned potential PET-MAD choosing the steps, 3 runs (102 atoms): 389 to 1,075 s each on 16 vCPUs (AMD EPYC, Intel Xeon).", "rev-vdW-DF2 relaxation of a slab in our DFT code (96 atoms): 72 s on 16 vCPUs (Intel Xeon).", "rev-vdW-DF2 single point on a slab in our DFT code, with a search for lower electronic states, 3 runs (96 to 102 atoms): 53 to 411 s each on 16 vCPUs (AMD EPYC, Intel Xeon).", "r²SCAN+rVV10 single point on a slab in our DFT code, with a search for lower electronic states, 2 runs (96 to 102 atoms): 141 to 437 s each on 16 vCPUs (AMD EPYC, Intel Xeon).", "optB88-vdW single point on a slab in our DFT code, with a search for lower electronic states, 2 runs (96 to 102 atoms): 53 to 63 s each on 16 vCPUs (AMD EPYC).", "RPBE single point on a slab in our DFT code, with a search for lower electronic states, 2 runs (96 to 102 atoms): 52 to 125 s each on 16 vCPUs (AMD EPYC, Intel Xeon).", "searches for saddles and their ends with a learned potential, and not DFT (102 atoms): 42 s on one shared H100.", "rev-vdW-DF2 force constants of an adsorbate by finite differences in our DFT code (102 atoms): 1,285 s on 16 vCPUs (Intel Xeon)."]}